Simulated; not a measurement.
{"formula": "Zn2Mo3O8", "space_group": "P6_3mc", "property": "relaxed structure and ground state", "method": {"name": "PBE", "program": "dft", "in_general": "The crystal is relaxed with density functional theory in a plane-wave PAW code, using PBE, a GGA functional, with spin. DFT starts from a learned potential's guess (PET-MAD or PET-OMat) where that lies near the starting structure, and from the starting structure too where the guess goes far. A few collinear magnetic orders are tried wherever a moment survives, and the relaxation keeps the starting symmetry unless such an order lowers it. All this is at 0 K, for perfectly ordered crystals, without zero-point energy, spin–orbit coupling, a Hubbard U or long-range dispersion forces."}, "structure": {"cell": {"a": 5.809, "c": 10.069}, "sites": [["Zn", "2b", "1/3", "2/3", 0], ["Zn", "2b", "1/3", "2/3", 0.4326], ["Mo", "6c", 0.1454, 0.8546, 0.6989], ["O", "2a", 0, 0, 0.059], ["O", "2b", "1/3", "2/3", 0.8042], ["O", "6c", 0.1659, 0.8341, 0.3147], ["O", "6c", 0.4881, 0.5119, 0.5847]], "relaxed_in": "PBE", "starting_structure": "a measured one from the Crystallography Open Database", "before_relaxation": {"space_group": "P6_3mc", "cell": {"a": 5.784, "c": 9.9}, "sites": [["Zn", "2b", "1/3", "2/3", 0], ["Zn", "2b", "1/3", "2/3", 0.4353], ["Mo", "6c", 0.146, 0.854, 0.6986], ["O", "2a", 0, 0, 0.0567], ["O", "2b", "1/3", "2/3", 0.8034], ["O", "6c", 0.1672, 0.8328, 0.3152], ["O", "6c", 0.4884, 0.5116, 0.5823]]}}, "values": {"volume_Å3_per_atom": 11.32, "density_g_per_cm3": 6.17, "formation_energy_eV_per_atom": -1.791, "band_gap_eV": 1.67, "least_direct_gap_eV": 1.7, "magnetic_order": "none"}, "measured": ["Measured at an unlisted temperature: a = 5.784 Å and c = 9.900 Å (Abe et al., Journal of Solid State Chemistry, 2009; COD 1563740). The relaxed volume is 2.6% larger. In the measured cell, the relaxed fractional coordinates put every atom within 0.04 Å of its measured place."], "notes_on_the_results": {"notes": ["Relaxed Zn₂Mo₃O₈: space group P6_3mc, 26 atoms in the primitive cell, 11.32 Å³ per atom, 6.17 g/cm³", "Neighbours: Zn1 has 4 O (1 at 1.97 and 3 at 1.99 Å) [ZnO₄ tetrahedron, angles 103 to 115°]. Zn2 has 6 O (3 at 2.06 and 3 at 2.18 Å) [ZnO₆ octahedron, angles 76 to 96°]. Mo has 6 O at 1.96 to 2.17 Å and 2 Mo at 2.53 Å [MoO₆ octahedron, uneven bonds, angles 79 to 100°]. O1 has 3 Mo at 2.03 Å. O2 has 1 Zn at 1.97 Å and 3 Mo at 2.17 Å. O3 has 2 Mo at 1.96 Å and 1 Zn at 2.06 Å. O4 has 2 Zn at 1.99 and 2.18 Å and 2 Mo at 2.09 Å. The shortest Zn–Mo distance is 3.28 Å and Zn–Zn 3.42 Å.", "Formation energy: −1.791 eV per atom, from hcp Zn (space group P6_3/mmc), bcc Mo (space group Im-3m) and O₂ molecules.", "Magnetism: no moments survive from a start with parallel spins.", "Band gap (PBE): 1.67 eV, indirect, from a point near k = (0.29, 0.24, 0) to a point near k = (0.43, 0, 0). At their nearest, the two edges' k-points lie 0.26 Å⁻¹ apart. The least direct gap is 1.70 eV, at a point near k = (0.43, 0, 0). Here k is in the reciprocal axes of the conventional cell."]}, "run_times": {"this_calculation": ["The learned potential PET-MAD, first guess at the structure, which DFT may not use (26 atoms): 13 s on 4 vCPUs (AMD EPYC).", "PBE single point, 2 runs (26 atoms): 19 s (196 k-points) and 22 s (48 k-points, spin-polarised) on 4 vCPUs (AMD EPYC).", "PBE relaxation (26 atoms, 48 k-points, 7 steps): 34 s on 4 vCPUs (Intel Xeon).", "PBE single point with band energies, 2 runs (26 atoms, 48 k-points): 31 s (bands at 24 k-points) and 35 s (bands at 41 k-points) on 4 vCPUs (AMD EPYC).", "Together these used 10 vCPU-minutes."]}}